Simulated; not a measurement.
{"formula": "Cd4Se3S", "space_group": "Pmn2_1", "property": "piezoelectric response", "method": {"name": "r²SCAN+rVV10, from the Berry phases and stresses of strained cells, the Born charges and the vibrations at Γ, at 0 K, with the response to a field in r²SCAN", "program": "dft", "known_error": "In our tests of r²SCAN on three crystals like wurtzite, d₃₃ was 2 to 20% from the measured one, and a soft crystal's coefficients, or those whose electrons' and atoms' parts largely cancel, can be much further off."}, "notes": ["The coefficients are the independent ones of one domain, in Voigt's notation, with x along a and y in the plane of a and b. e is for a held strain, and d for a free crystal.", "The remaining notes are on the crystal's structure and ground state.", "The gap in r²SCAN+rVV10 is typically 20 to 30% too narrow, by our tests."], "values": {"largest_longitudinal_e_C_per_m2": 0.36, "largest_longitudinal_d_pC_per_N": 8.6, "largest_shear_d_pC_per_N": 13.3, "size_of_hydrostatic_d_pC_per_N": 0.4, "largest_longitudinal_g_mV_m_per_N": 94.4, "largest_thickness_coupling_k2_percent": 1.7, "largest_shear_thickness_coupling_k2_percent": 3.8, "largest_clamped_film_e31f_C_per_m2": 0.38, "largest_harvesting_figure_GPa": 1.7, "e_C_per_m2": {"e15": 0.16, "e24": 0.17, "e31": 0.2, "e32": 0.21, "e33": -0.36}, "d_pC_per_N": {"d15": 13.1, "d24": 13.3, "d31": 4.5, "d32": 4.6, "d33": -8.6}, "elastic_constants_GPa": {"C11": 76.2, "C12": 49.2, "C13": 42.2, "C22": 76.2, "C23": 42.3, "C33": 86.1, "C44": 12.4, "C55": 12.5, "C66": 13.5}}, "structure": {"cell": {"a": 8.544, "b": 7.399, "c": 6.966}, "sites": [["Cd", "2a", 0, 0.1551, 0], ["Cd", "2a", 0, 0.83, 0.4846], ["Cd", "4b", 0.2437, 0.6707, 0.0009], ["Se", "2a", 0, 0.1633, 0.6203], ["Se", "4b", 0.2491, 0.3324, 0.1211], ["S", "2a", 0, 0.8316, 0.1202]], "relaxed_in": "r²SCAN+rVV10", "starting_structure": "a calculated one from the Alexandria database"}, "ground_state": {"method": "r²SCAN+rVV10", "program": "dft", "energy_above_hull_meV_per_atom": 2, "magnetic_order": "none"}, "notes_on_the_results": {"notes": ["The longitudinal e is largest in size along c, at −0.36 C/m². Of that, +0.69 comes from the electrons with the atoms held, and −1.05 from the atoms' shifts, to which the vibration at 167 cm⁻¹ (66% Se and 34% Cd, by kinetic energy) gives −0.83.", "A plate's most nearly longitudinal thickness vibration has a coupling k² of up to 1.7%, with the plate's normal along c. Along it, the static permittivity with the cell held is 9.8, and the stiffness against stretching is 86 GPa. A shear thickness vibration's k² is up to 3.8%, with the normal along (x, y, z) = (0.00, 0.52, 0.85). Its motion is along (x, y, z) = (0.00, 0.90, −0.44), with an e of 0.24 C/m² in size and a stiffness at zero field of 17.6 GPa. The static permittivity along that normal is 9.6.", "In a film that its substrate holds in the plane, the transverse coefficient e₃₁,f, which is the charge on its faces for a stretch in the plane, is up to 0.38 C/m² in size, with the film's normal along c. With that normal, e₃₁,f is +0.38 C/m² for any stretch in the plane. Of the +0.38, −0.68 comes from the electrons with the atoms held, and +1.06 from the atoms' shifts, to which the vibration at 167 cm⁻¹ (66% Se and 34% Cd, by kinetic energy) gives +0.89. The harvesting figure e₃₁,f²/ε is up to 1.7 GPa, with the normal along c, where the film's relative permittivity is 10.0.", "In size, the largest longitudinal d is 8.6 pC/N, along c. The largest voltage coefficient g of a plate with electrodes on its faces, which is d over the free crystal's permittivity, both along its normal, is 94.4 mV m/N, along c. The largest shear coefficient of any cut is 13.3 pC/N in size, with the field along b, and the shear in a plane that contains the field. The hydrostatic coefficient, which is the polarisation that an equal pressure on all sides gives, is 0.4 pC/N in size. For a field along the polar axis, in whichever sense gives the larger result, the least of the three principal strain coefficients is −4.6 pC/N."]}, "run_times": {"this_property": ["r²SCAN+rVV10 finite-difference Γ-point phonons with their ground state (16 atoms, 54 k-points): 14 s on one H100 GPU.", "r²SCAN DFPT permittivity and Born charges with their ground state (16 atoms, 54 k-points, 250-point k-mesh for the density and further k-points of its own for the field's response): 12 s on one H100 GPU.", "r²SCAN+rVV10 single point with Berry-phase polarisation, 7 runs (16 atoms, 100 k-points): 3.5 to 6.2 min each on 4 vCPUs, summing to 29 min.", "Together these used 2.0 vCPU-hours and 26 s of an H100."]}}